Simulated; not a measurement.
{"formula": "LiCaMgSiN3", "space_group": "C2/m", "property": "effective masses", "method": {"name": "r²SCAN without spin–orbit coupling or phonons, as the bare bands' conductivity masses, averaged over each edge's carriers at 300 K", "program": "The DFT code and BoltzTraP2 26.3.1", "known_error": "In our tests against HSE06 with spin–orbit coupling, r²SCAN's mean masses were 8% off for the electrons of 12 semiconductors and 13% off for the holes of nine, which were mostly too light."}, "notes": ["A carrier's mass is the harmonic mean over directions.", "The distance to the next band is the least at one k-point, among the states within 0.1 eV of the edge.", "Coordinates of k are in the reciprocal axes of the conventional cell.", "The remaining notes are on the crystal's structure and ground state.", "The gap in r²SCAN is typically 20 to 30% too narrow, by our tests."], "caution": "Some of these results are doubtful; see the notes after them.", "structure": {"cell": {"a": 5.55, "b": 9.82, "c": 5.984, "beta": 97.03}, "sites": [["Li", "4i", 0.1804, 0, 0.41], ["Ca", "4g", 0, 0.1804, 0], ["Mg", "4h", 0, 0.2648, 0.5], ["Si", "4i", 0.37, 0, 0.8216], ["N", "4i", 0.3081, 0, 0.1102], ["N", "8j", 0.2464, 0.3549, 0.3103]], "relaxed_in": "r²SCAN", "starting_structure": "a calculated one from the Materials Project"}, "values": {"electron_mass_mₑ": 1.0, "electron_masses_by_direction_mₑ": {"along b": 0.48, "at 38° from the normal to the ab plane": 1.5, "at 38° from a": 6.0}, "electron_density_of_states_mass_mₑ": 2.1, "effective_density_of_conduction_states_at_300_K_per_cm3": 7.7e+19, "conduction_bottom_at": "zone-boundary point k = (0, 1, 0)", "distance_to_the_next_conduction_band_eV": 0.64, "hole_mass_mₑ": 1.1, "hole_masses_by_direction_mₑ": {"at 41° from the normal to the ab plane": 0.59, "along b": 1.3, "at 41° from a": 6.5}, "hole_density_of_states_mass_mₑ": 1.6, "effective_density_of_valence_states_at_300_K_per_cm3": 5.2e+19, "valence_top_at": "zone-boundary point k = (0, 1, 0.5)", "distance_to_the_next_valence_band_eV": 0.53}, "ground_state": {"method": "r²SCAN", "program": "dft", "energy_above_hull_meV_per_atom": 3, "magnetic_order": "none"}, "notes_on_the_results": {"notes": ["HSE06 puts the conduction bottom at Γ, so the electrons' masses may differ from these."]}, "run_times": {"this_property": ["r²SCAN single point with band energies, 5 runs (14 atoms, 60 k-points): from 5 s (bands at 109 k-points) to 13 s (bands at 302 k-points) on 16 vCPUs (AMD EPYC), summing to 47 s.", "r²SCAN single point with band energies (14 atoms, 60 k-points, bands at 1 k-point): 5 s on 4 vCPUs (AMD EPYC).", "BoltzTraP2, band interpolation and Boltzmann transport (14 atoms, 3 bands, 629 irreducible k-points): 9 s on 4 vCPUs (AMD EPYC).", "Together these used 13 vCPU-minutes."]}}